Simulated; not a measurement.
{"formula": "Ca2Ni15Al2", "space_group": "R-3m", "property": "relaxed structure and formation energy", "method": {"name": "r²SCAN", "program": "dft", "known_error": "On magnetic metals in our tests, it missed measured formation enthalpies by 0.08 eV per atom and volumes by 2% on average. Its competing phases and elements may have used any of our builds. Put on one zero, their energies agreed within 0.13 meV per atom in nine of ten, but about one magnetic run in fifty ended in another state."}, "notes": ["A learned potential took the relaxation's first steps, and DFT finished it. No distortion of lower symmetry was looked for, except any that an order of spins or orbitals brings, so the crystal may be unstable against one.", "The hull is built from a list of measured and predicted phases of these elements, in the same method. Most of those were relaxed by a learned potential and then loosely by DFT, which in a few left the potential's cell as it was.", "In our tests the cohesive energies of 22 transition metals missed by 0.4 eV per atom on average, and a compound carries its elements' errors in proportion.", "The states at the Fermi level are averaged over about 0.1 eV.", "A label such as Ni1 counts that element's sites, in the structure's order.", "The formation energy is relative to fcc Ca, ferromagnetic fcc Ni and fcc Al.", "Our list of phases has no other structure of this formula, so none was compared.", "r²SCAN can give a metal moments that are too large, or that the real one lacks, and can choose the wrong order."], "structure": {"cell": {"a": 8.268, "c": 12.151}, "sites": [["Ca", "6c", 0, 0, 0.3516], ["Ni", "9d", 0.5, 0, 0.5], ["Ni", "18f", 0.2904, 0, 0], ["Ni", "18h", 0.1635, 0.8365, 0.1789], ["Al", "6c", 0, 0, 0.1042]], "relaxed_in": "r²SCAN", "before_relaxation": {"source": "a calculated one from the Alexandria database", "space_group": "R-3m", "cell": {"a": 8.338, "c": 12.298}, "sites": [["Ca", "6c", 0, 0, 0.3511], ["Ni", "9d", 0.5, 0, 0.5], ["Ni", "18f", 0.2906, 0, 0], ["Ni", "18h", 0.1636, 0.8364, 0.1791], ["Al", "6c", 0, 0, 0.104]]}}, "values": {"formation_energy_eV_per_atom": -0.16, "energy_above_hull_meV_per_atom": 68, "cohesive_energy_eV_per_atom": 4.43, "band_gap_eV": 0.0, "states_at_fermi_level_per_eV_per_atom": 0.84, "unenhanced_sommerfeld_coefficient_mJ_per_K2_per_mol_of_atoms": 1.98, "density_g_per_cm3": 7.03, "volume_Å3_per_atom": 12.62, "magnetic_order": "ferromagnetic", "kind_of_order_is_decided_in_this_method": true, "net_moment_μB_per_formula_unit": 5.95, "dimensions_of_bonding": 3, "is_polar": false, "nearest_neighbours_Å": {"Ni–Ni": 2.37, "Ni–Al": 2.5, "Ca–Ni": 2.94}, "neighbours": {"Ca": "18 Ni at 2.94 to 3.28 Å, 1 Al at 3.01 Å and 1 Ca at 3.61 Å", "Ni1": "8 Ni at 2.37 Å, 2 Al at 2.50 Å and 2 Ca at 3.28 Å [icosahedron]", "Ni2": "8 Ni at 2.37 to 2.56 Å, 2 Al at 2.71 Å and 2 Ca at 2.96 Å [distorted icosahedron]", "Ni3": "8 Ni at 2.37 to 2.56 Å, 1 Al at 2.51 Å and 3 Ca (1 at 2.94, 1 at 3.12 and 1 at 3.14 Å) [distorted icosahedron]", "Al": "12 Ni (3 at 2.50, 3 at 2.51 and 6 at 2.71 Å), 1 Al at 2.53 Å and 1 Ca at 3.01 Å"}, "lowest_mixture_of_other_formulas": [{"formula": "Ca2Ni7", "space_group": "R-3m", "share_of_atoms": 0.474, "formation_energy_eV_per_atom": -0.105, "structure_is_from": "the Materials Project"}, {"formula": "Ni3Al", "space_group": "Pm-3m", "share_of_atoms": 0.421, "formation_energy_eV_per_atom": -0.424, "structure_is_from": "the Materials Project"}, {"formula": "Ni", "share_of_atoms": 0.105}], "energy_above_that_mixture_meV_per_atom": 68}, "run_times": {"relaxation_and_ground_state": ["The learned potential PET-OMat, first guess at the structure, which DFT may not use (19 atoms): 6 s on 4 vCPUs (AMD EPYC).", "r²SCAN single point, 2 runs (19 atoms): 14 s (200 k-points, light settings) and 29 s (50 k-points, spin-polarised) on 4 vCPUs (Intel Xeon).", "r²SCAN single point, 12 runs (spin-polarised): from 10 s (19 atoms, 200 k-points, light settings) to 2.0 min (38 atoms, 100 k-points, light settings) on 16 vCPUs (Intel Xeon), summing to 6.7 min.", "r²SCAN relaxation, 2 runs (spin-polarised, 5 steps): 27 s (19 atoms, 175 k-points) and 2.9 min (38 atoms, 108 k-points) on 16 vCPUs (Intel Xeon).", "r²SCAN single point (38 atoms, 200 k-points, spin-polarised): 5.2 min on 16 vCPUs (Intel Xeon).", "r²SCAN single point with band energies (19 atoms, 400 k-points, bands at 110 k-points, spin-polarised): 49 s on 16 vCPUs (Intel Xeon).", "Together these used 4.3 vCPU-hours."]}}